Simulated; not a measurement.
{"formula": "CuFe2Ti3(PO4)6", "space_group": "P1", "property": "refractive index and optical absorption", "method": {"name": "r²SCAN+U by independent particles, moved to HSE06's gap, without excitons, local fields, phonons or spin–orbit coupling", "program": "dft", "known_error": "We have no test on magnets, and in our tests on 54 other crystals with direct gaps over 1.2 eV, it missed the refractive index measured below the gap by 3% on average."}, "notes": ["The onsets share the error of HSE06's gap. In our tests on 44 magnetic insulators of 3d metals, HSE06 missed the measured gap, mostly an edge of absorption, by 0.7 eV on average, and was usually too wide.", "Coordinates of k are in the reciprocal axes of the conventional cell.", "The remaining notes are on the crystal's structure and ground state.", "r²SCAN binds monovalent Cu in oxides too weakly against divalent Cu and the metal, by about 0.1 eV for each Cu atom in our test against measurement. So it makes Cu₂O unstable against CuO and Cu, though the real one is stable.", "r²SCAN+U can choose the wrong magnetic order, or give one to a crystal that really has none.", "With a U, an order of the d orbitals can distort a crystal far more than it really does."], "caution": "Some of these results are doubtful; see the notes after them.", "structure": {"cell": {"a": 8.417, "b": 8.418, "c": 8.536, "alpha": 90.88, "beta": 119.35, "gamma": 118.56}, "sites": [["Cu", "1a", 0, 0, 0], ["Fe", "1a", 0.7081, 0.6371, 0.3486], ["Fe", "1a", 0.709, 0.1304, 0.8484], ["Ti", "1a", 0.4111, 0.7816, 0.199], ["Ti", "1a", 0.418, 0.2776, 0.7042], ["Ti", "1a", 0.9949, 0.4917, 0.492], ["P", "1a", 0.2, 0.8898, 0.8044], ["P", "1a", 0.2067, 0.3893, 0.8921], ["P", "1a", 0.4914, 0.6773, 0.5915], ["P", "1a", 0.4989, 0.188, 0.3925], ["P", "1a", 0.9022, 0.5938, 0.0911], ["P", "1a", 0.9127, 0.0896, 0.3047], ["O", "1a", 0.0171, 0.2363, 0.8944], ["O", "1a", 0.0359, 0.7284, 0.6094], ["O", "1a", 0.0733, 0.9471, 0.8372], ["O", "1a", 0.1174, 0.4688, 0.733], ["O", "1a", 0.1333, 0.6437, 0.1565], ["O", "1a", 0.1349, 0.134, 0.4716], ["O", "1a", 0.2525, 0.6128, 0.5021], ["O", "1a", 0.2969, 0.1725, 0.2435], ["O", "1a", 0.3184, 0.8244, 0.9658], ["O", "1a", 0.3281, 0.3214, 0.8537], ["O", "1a", 0.3855, 0.0497, 0.7927], ["O", "1a", 0.3864, 0.5526, 0.0853], ["O", "1a", 0.5121, 0.0194, 0.3402], ["O", "1a", 0.5117, 0.5147, 0.6583], ["O", "1a", 0.5278, 0.1889, 0.5871], ["O", "1a", 0.5345, 0.692, 0.4334], ["O", "1a", 0.6384, 0.8678, 0.745], ["O", "1a", 0.6965, 0.3839, 0.431], ["O", "1a", 0.7331, 0.8941, 0.2856], ["O", "1a", 0.7369, 0.3942, 0.9335], ["O", "1a", 0.8657, 0.7436, 0.0285], ["O", "1a", 0.8699, 0.5678, 0.2566], ["O", "1a", 0.8848, 0.2461, 0.355], ["O", "1a", 0.8903, 0.0873, 0.1164]], "relaxed_in": "r²SCAN+U (U = 2.5 eV on Fe and 1.4 eV on Ti)", "starting_structure": "a calculated one from the Materials Project"}, "values": {"refractive_index_at_long_wavelengths": 1.83, "electronic_permittivity": 3.33, "refractive_index_at_589_nm": 1.88, "refractive_index_at_589_nm_by_polarisation": {"at 48° from c": 1.86, "at 45° from c": 1.87, "at 27° from a": 1.9}, "birefringence_at_long_wavelengths": 0.037, "birefringence_at_589_nm": 0.043, "abbe_number": null, "onset_of_direct_absorption_at_1_per_μm_eV": 3.03, "onset_above_band_gap_eV": 0.67, "onset_of_direct_absorption_at_10_per_μm_eV": 4.58, "direct_absorption_at_589_nm_per_μm": 0, "efficiency_of_an_ideal_solar_cell_0.5_μm_thick_by_direct_absorption_percent": 3.5}, "ground_state": {"method": "r²SCAN+U", "program": "dft", "energy_above_hull_meV_per_atom": 33, "magnetic_order": "ferrimagnetic", "kind_of_order_is_decided_in_this_method": false}, "notes_on_the_results": {"notes": ["Every transition is moved up by 1.27 eV, which makes the least direct gap 2.36 eV, as in HSE06. That is also its band gap.", "The transition across r²SCAN+U's least direct gap, at the zone-boundary point k = (0, 0.5, −0.5), is forbidden or nearly so: its Kane energy 2|p|²/m is under 0.01 eV. No transition at that point up to 3.0 eV higher has a mean Kane energy of 1 eV.", "Direct absorption that is under 1 per μm, but can still matter in a thick piece, begins at the least direct gap of 2.36 eV.", "Some polarisation reaches 1 per μm at 3.01 eV, and at 3.78 eV all of them do, a spread of 0.77 eV. The first polarisation lies at 41° from b and the last at 4° from c, 82° apart. In between, the strongest absorption falls back to 0.70 per μm, at 3.52 eV.", "Up to 9 eV, the mean ε₂, smoothed by 0.1 eV, has a peak of 2.9 at 5.5 eV.", "The mean index rises by 0.0399 from 656 to 486 nm, for an Abbe number of 21.9, which doesn't count, since the crystal absorbs at or near those wavelengths.", "Sunlight (AM1.5G) offers 8.0 mA/cm² above the band gap of 2.36 eV, of which a film 500 nm thick on a mirror, with no reflection at its front, absorbs 1.9. With only the radiative loss of a perfect absorber with that gap, a film's efficiency would be 3.5%. That is as uncertain as the absorption near the edge.", "The shift exceeds the gap that it corrects, so the strength of the absorption near the edge is uncertain. Where that absorption is strong, the index is uncertain too, even at long wavelengths. In a magnet one shift for all transitions is crude, and those within an ion's own shell, which colour many such crystals, are missing.", "The remaining notes are on the crystal's structure and ground state.", "The crystal's relaxation began in space group R3 with 36 atoms in the primitive cell, and didn't keep that symmetry.", "The magnetic order is undecided, since the lowest states are too close to rank with confidence.", "The crystal has moments on Cu, which has no U, and in our tests on such compounds the gap in r²SCAN+U was typically a third of HSE06's."]}, "run_times": {"this_property": ["HSE06 single point with band energies (36 atoms, 3×3×3 k-mesh, bands at 7 k-points, spin-polarised): 24 min on 32 vCPUs (AMD EPYC).", "r²SCAN+U single point with independent-particle optics (36 atoms, 120 k-points, 60-point k-mesh for the optics, 258 bands, k·p interpolation between the k-points, spin-polarised): 5.7 min on 16 vCPUs (AMD EPYC).", "r²SCAN+U single point with independent-particle optics (36 atoms, 120 k-points, 1 k-point for the optics, 70 empty bands, spin-polarised): 7.1 min on 16 vCPUs (AMD EPYC).", "Together these used 16 vCPU-hours."]}}